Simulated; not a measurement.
{"formula": "C12H10Ho2O16", "space_group": "P-1", "property": "band gap under pressure", "method": {"name": "r²SCAN+rVV10, from cells of slightly less and more volume with the shape and atoms relaxed, at 0 K", "program": "our DFT code", "known_error": "In our tests of r²SCAN on nine mostly stiff crystals without moments, the gap's dE/d ln V was on average 1.0 eV from the measured one and its dE/dP 7 meV per GPa, though a soft crystal's error per GPa can be many times that; none of those tests used our PAW files with 4f in the core."}, "notes": ["With 4f held in the core, the band edges are those of the other electrons, and the real crystal may have a 4f level between them.", "The remaining notes are on the crystal's structure and ground state.", "Ho is calculated as trivalent, with its 4f electrons held in the core, so their moment and levels are left out. Its PAW file is pslibrary's, regenerated with an added f projector that was set by agreement with VASP.", "The gap in r²SCAN+rVV10 is usually too narrow, but the 4f levels that are left out, above all Pr's and Tb's, can really lie inside a wide gap, and make the real one narrower still."], "caution": "Some of these results are doubtful; see the notes after them.", "values": {"gap_slope_with_pressure_meV_per_GPa": null, "gap_slope_with_log_volume_eV": null, "least_direct_gap_slope_with_log_volume_eV": 0.08, "hydrostatic_bulk_modulus_GPa": 37.3}, "structure": {"cell": {"a": 6.009, "b": 8.525, "c": 8.834, "alpha": 110.58, "beta": 111.28, "gamma": 90.95}, "sites": [["Ho", "2i", 0.193, 0.148, 0.3145], ["H", "2i", -0.0153, 0.8385, 0.3999], ["H", "2i", 0.173, 0.7753, 0.5362], ["H", "2i", 0.2834, 0.8647, 0.9704], ["H", "2i", 0.2483, 0.5192, 0.1713], ["H", "2i", 0.3116, 0.7771, 0.7879], ["C", "2i", 0.1805, 0.2054, 0.9366], ["C", "2i", 0.3516, 0.3553, 0.9701], ["C", "2i", 0.3619, 0.5112, 0.0981], ["C", "2i", 0.3876, 0.5358, 0.5102], ["C", "2i", 0.4921, 0.3432, 0.8712], ["C", "2i", 0.4935, 0.8225, 0.2604], ["O", "2i", 0.0225, 0.8223, 0.5105], ["O", "2i", 0.0407, 0.1197, 0.7788], ["O", "2i", 0.1803, 0.1727, 0.0638], ["O", "2i", 0.1981, 0.818, 0.8421], ["O", "2i", 0.191, 0.4382, 0.4283], ["O", "2i", 0.4144, 0.9367, 0.204], ["O", "2i", 0.4532, 0.1667, 0.5855], ["O", "2i", 0.4253, 0.6913, 0.6089]], "relaxed_in": "r²SCAN+rVV10", "starting_structure": "a measured one from the Crystallography Open Database"}, "ground_state": {"method": "r²SCAN+rVV10", "program": "our DFT code", "energy_above_hull_meV_per_atom": 83, "band_gap_eV": 3.63, "magnetic_order_without_4f_moments": "none"}, "notes_on_the_results": {"notes": ["With 2% less and more volume (steps of 0.02 in ln V), and the shape and atoms relaxed, the pressure changes by +0.78 and −0.71 GPa, which is a bulk modulus of 37.3 GPa. Each 1% of volume changes a by 0.69%, b by 0.20% and c by 0.03%, and the angles too.", "The r²SCAN+rVV10 gap changes by −26 meV when squeezed and by +13 meV when stretched. Those make no single slope. The squeezed side alone gives a dE/d ln V of 1.30 eV and the stretched side 0.65, and neither counts as a result.", "The least direct gap changes by 0 meV when squeezed and by +4 meV when stretched, so its dE/d ln V is 0.08 eV and its dE/dP is −2.2 meV per GPa. The two sides differ, so that slope is rough.", "A slope of under 1 eV in the volume is within the method's error, so even its sign is unsure."]}, "run_times": {"this_property": ["Our DFT code, r²SCAN+rVV10 relaxation in a fixed cell, 11 runs (40 atoms, 120 k-points): from 32 s (3 steps) to 91 s (8 steps) on 16 vCPUs (AMD EPYC), summing to 11 min.", "Our DFT code, r²SCAN+rVV10 single point with band energies, 3 runs (40 atoms, 36 k-points, bands at 77 k-points): 16 s each on 16 vCPUs (AMD EPYC), summing to 48 s.", "Together these used 3.2 vCPU-hours."]}}